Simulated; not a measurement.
{"formula": "RbPdCr2O8", "space_group": "P-3", "property": "orbital make-up of the electronic states", "method": {"name": "r²SCAN, with Löwdin's projections of the states", "program": "our DFT code", "known_error": "In our tests on 61 crystals, our DFT code and VASP agreed within 0.05 eV on a centre and 1 point on a share nine times in ten, but another choice of orbitals often changes a share by 10 to 60% of itself, and typically moves a centre by 0.1 eV, or by 0.3 for an early metal's d and 0.7 for a metal's p."}, "notes": ["Our DFT code projects the states on free atoms' orbitals, made orthogonal by Löwdin's method, and our own script averages over energy, so counts and shares are approximate.", "A shell's centre is the mean energy of the middle 80% of its filled states, over all its element's atoms, and its marks are the means around their 10% and 90% points. Its count includes its share of the bonds, so a formally empty shell has one too.", "What a shell has below the lowest energy that is counted, as in the 2s bands of N, O and F, is left out, so its count can be short.", "Energies are from the valence-band top, and states are counted down to −12 eV, or −17 for Rb 4p. A shell may have gaps between its marks, so its centre is a mean and needn't be a level. Weight in a distant band can pull a mark far out, and the centre too.", "The shares of the highest filled and the lowest empty state are means over any states that are degenerate with them. Those within 0.3 eV can differ, since a flatter band nearby can outweigh that state.", "The rest of the states lies in shells that aren't named, such as most elements' outer s, or in no orbital, as between the atoms. Most metals' empty p shells aren't projected on, so their neighbours' counts and shares take in part of that weight.", "These states are calculated without spin–orbit coupling, which would split Rb 4p.", "The remaining notes are on the crystal's structure and ground state.", "r²SCAN can choose the wrong magnetic order, or give one to a crystal that really has none."], "caution": "The crystal's structure or ground state is in some doubt; see the notes after the results.", "structure": {"cell": {"a": 5.108, "c": 8.039}, "sites": [["Rb", "1a", 0, 0, 0], ["Pd", "1b", 0, 0, 0.5], ["Cr", "2d", "1/3", "2/3", 0.2838], ["O", "2d", "1/3", "2/3", 0.0845], ["O", "6g", 0.0448, 0.3385, 0.3465]], "relaxed_in": "r²SCAN", "starting_structure": "a calculated one from the Alexandria database"}, "values": {"filled_shells": {"Rb 4p": {"electrons_per_atom": 6.0, "centre_eV": -9.16, "lower_mark_eV": -9.2, "upper_mark_eV": -9.0}, "Pd 4d": {"electrons_per_atom": 8.0, "centre_eV": -3.65, "lower_mark_eV": -6.5, "upper_mark_eV": -1.0}, "Cr 3d": {"electrons_per_atom": 3.9, "centre_eV": -4.69, "lower_mark_eV": -6.1, "upper_mark_eV": -2.9}, "O 2p": {"electrons_per_atom": 4.7, "centre_eV": -3.42, "lower_mark_eV": -5.8, "upper_mark_eV": -1.4}}, "shares_within_0.3_eV_of_the_valence_band_top_percent": {"O 2p": 45, "Pd 4d": 35, "Cr 3d": 12, "the rest": 7}, "shares_within_0.3_eV_of_the_conduction_band_bottom_percent": {"O 2p": 33, "Pd 4d": 33, "Cr 3d": 25, "the rest": 9}, "shares_of_the_highest_filled_state_percent": {"O 2p": 47, "Pd 4d": 36, "Cr 3d": 10, "the rest": 7}, "shares_of_the_lowest_empty_state_percent": {"O 2p": 32, "Pd 4d": 31, "Cr 3d": 27, "the rest": 10}}, "ground_state": {"method": "r²SCAN", "program": "our DFT code", "energy_above_hull_meV_per_atom": 20, "magnetic_order": "antiferromagnetic"}, "notes_on_the_results": {"notes": ["The highest energy at which Rb 4p holds most of the states is −9.09 eV, and the next band begins 2.15 eV above that.", "The remaining notes are on the crystal's structure and ground state.", "A distortion to a lower symmetry strains the crystal by up to 2.0% and shifts atoms by up to 0.08 Å, which is averaged out in the structure that is given.", "Without a U, the gap in r²SCAN of a compound with moments on an open d shell can be several times too narrow."]}, "run_times": {"this_property": ["Our DFT code, r²SCAN single point with density of states (24 atoms, 96 k-points, 539-point k-mesh for the density of states, spin-polarised): 5.9 min on 16 vCPUs (Intel Xeon)."]}}